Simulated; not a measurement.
{"formula": "V3Co7", "space_group": "C2/m", "property": "plasma frequency and Fermi velocity", "method": {"name": "r²SCAN", "program": "The DFT code and BoltzTraP2 26.3.1", "known_error": "In our tests on 28 metals, its plasma frequencies missed the measured ones by 13% in the median and were mostly too high, most of all in the magnets Fe and FeSn, at 1.7 and 2.6 times the measured."}, "notes": ["BoltzTraP2 interpolated the bands from 3946 irreducible k-points. The sums over the Fermi surface are at 300 K, without spin–orbit coupling. The plasma frequency is Drude's, unscreened. All electrons are taken to have one mean free path λ, which isn't calculated. Correlations that make electrons heavier are left out.", "These are the figures of the magnetic order that is given, and can change much with that order.", "The remaining notes are on the crystal's structure and ground state.", "r²SCAN puts the magnetic metals Cr, Fe and Co too low in energy beside many of their compounds, so one that has been made can seem unstable, most of all where that element is among its competing phases.", "r²SCAN can give a metal moments that are too large, or that the real one lacks, and can choose the wrong order."], "caution": "The crystal's structure or ground state is in some doubt; see the notes after the results.", "values": {"plasma_frequency_eV": 3.11, "rms_fermi_velocity_1e5_m_per_s": 2.39, "resistivity_times_mean_free_path_1e-16_ohm_m2": 14.3, "lowest_plasma_frequency_eV": 2.72, "highest_plasma_frequency_eV": 3.29, "resistivity_times_mean_free_path_along_best_axis_1e-16_ohm_m2": 12.7, "resistivity_times_mean_free_path_along_worst_axis_1e-16_ohm_m2": 19.3, "spin_polarisation_of_current_percent": -38}, "structure": {"cell": {"a": 12.778, "b": 3.567, "c": 4.946, "beta": 103.56}, "sites": [["V", "2a", 0, 0, 0], ["V", "4i", 0.1925, 0, 0.6184], ["Co", "2c", 0, 0, 0.5], ["Co", "4i", 0.2025, 0, 0.1136], ["Co", "4i", 0.4005, 0, 0.6918], ["Co", "4i", 0.4005, 0, 0.1933]], "relaxed_in": "r²SCAN", "starting_structure": "a calculated one from the Alexandria database"}, "ground_state": {"method": "r²SCAN", "program": "dft", "energy_above_hull_meV_per_atom": 83, "magnetic_order": "ferrimagnetic", "kind_of_order_is_decided_in_this_method": false}, "notes_on_the_results": {"notes": ["The plasma frequency is 2.72 eV at 4° from the normal to the bc plane and 3.29 across that direction, with a root mean square of 3.11.", "The resistivity times λ is 19.3 × 10⁻¹⁶ Ω m² at 3° from the normal to the bc plane and 12.7 across that direction, with a harmonic mean of 14.3.", "The mean plasma frequency is 1.73 eV for the majority spin and 2.59 eV for the minority spin, which add in squares. In these sums the two spins have 0.22 and 0.49 states per eV and atom, with root-mean-square velocities of 2.40 and 2.39 × 10⁵ m/s. With one relaxation time, the current's spin polarisation is 38%, in favour of the minority spin.", "The remaining notes are on the crystal's structure and ground state.", "The magnetic order is undecided, since the lowest states are too close to rank with confidence."]}, "run_times": {"this_property": ["r²SCAN single point with band energies, 18 runs (10 atoms, 800 k-points, spin-polarised): from 36 s (bands at 257 k-points) to 49 s (bands at 468 k-points) on 16 vCPUs (AMD EPYC), summing to 13 min.", "BoltzTraP2, band interpolation and Boltzmann transport, 3 runs (10 atoms): from 9 s (18 bands, 205 irreducible k-points) to 15 s (20 bands, 1,403 irreducible k-points) on 4 vCPUs (AMD EPYC), summing to 34 s.", "BoltzTraP2, band interpolation and Boltzmann transport (10 atoms, 20 bands, 3,946 irreducible k-points): 65 s on 32 vCPUs (AMD EPYC).", "Together these used 4.0 vCPU-hours."]}}